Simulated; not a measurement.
{"formula": "AcAlV2O8", "space_group": "P-3m1", "property": "effective masses", "method": {"name": "r²SCAN without spin–orbit coupling or phonons, as the bare bands' conductivity masses, averaged over each edge's carriers at 300 K", "program": "The DFT code and BoltzTraP2 26.3.1", "known_error": "We have no test on bands as narrow as its electrons', whose masses depend strongly on the functional, and whose real carriers often hop as small polarons, while in our tests the holes' masses of nine semiconductors were 13% off HSE06's."}, "notes": ["A carrier's mass is the harmonic mean over directions.", "The distance to the next band is the least at one k-point, among the states within 0.1 eV of the edge.", "Values are capped at 50 mₑ. A heavier mass is only rough, and the interpolation's noise can make it far too light.", "Coordinates of k are in the reciprocal axes of the conventional cell.", "The remaining notes are on the crystal's structure and ground state.", "In our tests on thirteen oxides of pentavalent V, the gap in r²SCAN was from 13% narrower than the measured one to 30% wider, and more often wider."], "values": {"electron_mass_mₑ": 5.5, "electron_masses_by_direction_mₑ": {"in the ab plane": 4.6, "along c": 9.5}, "electron_density_of_states_mass_mₑ": 15, "effective_density_of_conduction_states_at_300_K_per_cm3": 1.5e+21, "conduction_bottom_at": "near k = (0.39, 0, 0.27)", "distance_to_the_next_conduction_band_eV": 0.0, "hole_mass_mₑ": 2.1, "hole_masses_by_direction_mₑ": {"in the ab plane": 1.4, "along c": "over 50"}, "hole_density_of_states_mass_mₑ": 3.5, "effective_density_of_valence_states_at_300_K_per_cm3": 1.7e+20, "valence_top_at": "Γ", "distance_to_the_next_valence_band_eV": 0.35}, "structure": {"cell": {"a": 5.388, "c": 6.721}, "sites": [["Al", "1a", 0, 0, 0], ["Ac", "1b", 0, 0, 0.5], ["V", "2d", "1/3", "2/3", 0.246], ["O", "2d", "1/3", "2/3", 0.4948], ["O", "6i", 0.1573, 0.8427, 0.1749]], "relaxed_in": "r²SCAN", "starting_structure": "a calculated one from the Alexandria database"}, "ground_state": {"method": "r²SCAN", "program": "dft", "energy_above_hull_meV_per_atom": 11, "magnetic_order": "none"}, "notes_on_the_results": {"notes": ["Holes, whose edge lies at Γ: 1.38 mₑ in the ab plane and 120 along c, with a harmonic mean of 2.06. Their density-of-states mass, with all bands and valleys, is 3.55 mₑ. At the edge's own wavevector, the next band lies 0.39 eV lower. Among the states within 0.1 eV of the edge, that vertical distance falls to about 0.35 eV."]}, "run_times": {"this_property": ["r²SCAN single point with band energies, 3 runs (12 atoms, 72 k-points): from 10 s (bands at 1 k-point) to 14 s (bands at 50 k-points) on 4 vCPUs (Intel Xeon), summing to 35 s.", "r²SCAN single point with band energies, 3 runs (12 atoms, 72 k-points): from 11 s to 19 s (both of those: bands at 320 k-points) on 16 vCPUs (Intel Xeon), summing to 48 s.", "BoltzTraP2, band interpolation and Boltzmann transport (12 atoms, 6 bands, 321 irreducible k-points): 9 s on 4 vCPUs (Intel Xeon).", "Together these used 16 vCPU-minutes."]}}